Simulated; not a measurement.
{"formula": "HgCd3Se4", "space_group": "Pmn2_1", "property": "point defect", "of": {"defect": "Se on Hg's site"}, "method": {"name": "r²SCAN+rVV10 supercell at one k-point, searched from several starting structures in PBEsol, corrected for its size, and set against HSE06's band edges", "program": "VASP 6.6.1, with our DFT code for the band edges and the permittivity, and pydefect 0.10.1 for the correction"}, "notes": ["Charges from +4 to −2 were calculated, in a supercell of 48 atoms whose images lie 10.3 Å apart. There, at one mean-value k-point, away from Γ, VASP relaxed 29 defect structures with PBEsol, and then, with r²SCAN+rVV10, the best at each charge that the defect held. A relaxation stops, often at its first step in the second functional, once it is predicted to gain under 4 meV more in the first or 8 meV in the second, and that gain is counted. One that runs out of steps may have up to 50 meV left. The size correction (after Kumagai and Oba) uses a static permittivity of 11.6 to 12.4 by axis.", "The remaining notes are on the crystal's structure and ground state.", "Without spin–orbit coupling, a narrow gap in r²SCAN+rVV10 of a compound of Sb, Te, Hg or Tl can be too wide as well as too narrow.", "With spin–orbit coupling a gap in r²SCAN+rVV10 is usually too narrow, so it needn't be nearer the real one than the gap without."], "caution": "Some of these results are doubtful; see the notes after them.", "structure": {"cell": {"a": 8.643, "b": 7.488, "c": 7.061}, "sites": [["Hg", "2a", 0, 0.1661, 0], ["Cd", "2a", 0, 0.8335, 0.5008], ["Cd", "4b", 0.25, 0.6665, 0.0006], ["Se", "2a", 0, 0.1665, 0.6222], ["Se", "2a", 0, 0.8311, 0.1261], ["Se", "4b", 0.2485, 0.6658, 0.626]], "relaxed_in": "r²SCAN+rVV10", "starting_structure": "a calculated one from the Alexandria database"}, "values": {"host_band_gap_eV": 1.14, "stable_charges": [2, 1, 0], "transition_levels": [{"charges": "+2/+1", "above_valence_band_eV": 0.11, "below_conduction_band_eV": 1.02}, {"charges": "+1/0", "above_valence_band_eV": 0.31, "below_conduction_band_eV": 0.83}], "formation_energy_with_fermi_level_at_valence_band_top_eV": {"+2": 0.9, "+1": 1.01, "0": 1.32, "-1": 2.75, "-2": 3.95}, "formation_energy_with_fermi_level_in_mid_gap_eV": 1.32, "growth_for_these_energies": {"favours_the_defect": "most", "chemical_potentials_from_elements_at_0_K_eV": {"Se": 0.0, "Hg": -0.51}, "in_equilibrium_with": ["the phases into which the crystal would decompose, in its place", "elemental Se", "solid HgSe from the Materials Project"]}, "opposite_growth": {"chemical_potentials_from_elements_at_0_K_eV": {"Se": -0.51, "Hg": 0.0}, "in_equilibrium_with": ["the phases into which the crystal would decompose, in its place", "elemental Hg", "solid HgSe from the Materials Project"], "adds_to_formation_energy_eV": 1.01}, "unpaired_electrons": {"+2": 0, "+1": 1, "0": 0}, "capture_of_a_carrier": {"charge_before": 1, "captures": "electron", "zero_phonon_line_eV": 0.83, "relaxation_energy_eV": 0.61, "mean_phonon_energy_meV": 16, "huang_rhys_factor": 37.9, "classical_barrier_to_nonradiative_capture_eV": 0.02, "emission_peak_if_radiative_eV": null, "emission_width_at_300_K_eV": null}}, "ground_state": {"method": "r²SCAN+rVV10", "program": "our DFT code", "energy_above_hull_meV_per_atom": 11, "magnetic_order": "none"}, "notes_on_the_results": {"notes": ["Aligned by the mean electrostatic potential, HSE06's valence-band top lies 0.26 eV below r²SCAN+rVV10's, and its conduction-band bottom 0.26 eV above r²SCAN+rVV10's, whose gap is 0.62 eV with the supercell's settings. These values leave out spin–orbit coupling, which narrows the ground state's gap by 0.11 eV. Unless it is said below, a deep level stays put while those edges move, so its depth changes by that edge's shift.", "No negative state was found to be stable in the gap (though the crossing (0/−1) lies only 0.29 eV inside the conduction band).", "At a charge of +2, it has 4 Se at 2.51 to 2.66 Å, where Hg had 4 Se at 2.66 Å. At a charge of +1, with one unpaired electron and 80% of the atoms' spin on two Se, it has 4 Se at 2.55 to 3.07 Å, where Hg had 4 Se at 2.66 Å, and lies 0.5 Å off the site. At a charge of 0, it has 3 Se at 2.55 to 2.61 Å, where Hg had 4 Se at 2.66 Å (of which 1 Se is now 3.42 Å away), and lies 0.9 Å off the site.", "At a charge of −2 it or the atoms near it can rearrange, but the best such structure that was found misses being stable by 0.35 eV where it comes nearest: it has 2 Se at 2.55 to 2.88 Å and 2 Cd at 2.77 Å, where Hg had 4 Se at 2.66 Å (of which 2 Se are now 3.62 to 3.78 Å away), and lies 1.8 Å off the site, and one Se atom has moved 1.3 Å away from the defect's site.", "These energies put the crystal 11 meV per atom above its competing phases of other formulas, which is within the functional's error, so it is taken as level with them, which narrows the chemical potentials' range or fixes them.", "At a charge of +1 the defect can capture an electron from the conduction-band bottom, which frees 0.83 eV. The atoms then move, by 12.0 amu^½ Å in mass-weighted distance, and give 0.61 eV to phonons, so the emission peaks at 0.22 eV. Of that relaxation, 0.08 eV is the correction for the cell's size, mostly for the ions' polarisation beyond it. The motion and its forces are only those within the cell. By the forces that set off that motion, the phonons' mean energy is 16 meV, and so the Huang–Rhys factor is 38. That makes the band 0.23 eV wide at half its height in the cold, and 0.43 eV at 300 K. The two states' parabolas cross 0.02 eV up, which is the classical barrier to capture without light. Any error in HSE06's gap passes into these energies. Stiff modes rule the phonons' mean energy, so the Huang–Rhys factor is a lower bound. By these energies so much of what the capture frees goes to phonons that it would hardly give light, so its peak and width are only for information. In our tests in GaN, this method's emission peaks were 0.15 to 0.9 eV too low.", "That near the valence-band top, and at so high a charge, (+2/+1) may not lie in the gap at all, given the error of the correction for the cell's size.", "The level (+2/+1) lies inside r²SCAN's own valence band, and would leave the gap if it moved with that edge to HSE06's. The charge +1 is stable by only 0.10 eV, which is within this method's error, so it may not be stable at all. Only the nearest neighbours are listed, so longer bonds may be left out.", "Another form of this crystal is 1 meV per atom lower, so this one may be unstable to a distortion that this supercell can't hold.", "The remaining notes are on the crystal's structure and ground state.", "The ground state's band edges weren't searched for again with spin–orbit coupling, so its gap with that may be too wide."], "on_the_method": {"known_error": "This sort of defect wasn't checked systematically, but donors' levels deeper than 0.1 eV were 0.4 eV from measured ones on average, and anion vacancies' 0.6 eV; formation energies were 0.5 eV off for Schottky and Frenkel pairs, nearly all in halides, and a like calculation of neutral oxygen vacancies was 0.8 eV off."}}, "run_times": {"this_property": ["Our DFT code, r²SCAN single point, 2 runs (16 atoms): 14 s (24 k-points) and 29 s (96 k-points) on 4 vCPUs (AMD EPYC).", "Our DFT code, r²SCAN single point with band energies (16 atoms, 54 k-points, bands at 90 k-points): 44 s on 16 vCPUs (AMD EPYC).", "Our DFT code, r²SCAN single point with band energies (16 atoms, 54 k-points, bands at 4 k-points): 20 s on 4 vCPUs (AMD EPYC).", "Our DFT code, HSE06 single point (16 atoms, 36 k-points): 2.6 min on 32 vCPUs (AMD EPYC).", "Our DFT code, r²SCAN single point with band energies (16 atoms, 54 k-points, bands at 4 k-points): 40 s on 4 vCPUs (AMD EPYC).", "Our DFT code, r²SCAN DFPT Γ-point phonons, permittivity and Born charges with their ground state (16 atoms, 96 k-points, further k-points of its own for the field's response): 5.3 min on 16 vCPUs (AMD EPYC).", "pydefect, finite-size charge corrections, 28 runs: 2 to 3 s each on 4 vCPUs (AMD EPYC), summing to 74 s.", "Its runs, timed or not, include those on the perfect crystal, and any on an element, but not those behind its hull of competing phases."]}}